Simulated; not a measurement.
{"formula": "AlP3O9", "space_group": "P2_1/c", "property": "vacancy", "of": {"defect": "O vacancy", "site": ["O", "4e", 0.0655, 0.1542, 0.142], "charge": 0}, "method": {"name": "r²SCAN supercell, relaxed in a fixed cell", "program": "dft", "known_error": "In 25 pure metals the vacancy's energy was 0.3 eV from the measured one on average and up to 1.1 eV off, and O's in twelve oxides 0.8 eV and up to 1.9; no alloy or metallic compound was checked, and of magnetic compounds only two oxides, whose O vacancies were 0.3 and 0.9 eV too high."}, "notes": ["It is in a supercell of 104 atoms that repeats every 8.9 Å.", "In the compound the chemical potential of O is at most its element's, and wherever it is lower, the vacancy costs less by as much.", "Only the neutral defect was calculated, though in a crystal with a gap a charged one may cost less.", "An element's sites are numbered in the order in which the structure lists them.", "The remaining notes are on the crystal's structure and ground state.", "The gap in r²SCAN is typically 20 to 30% too narrow, by our tests."], "values": {"formation_energy_with_its_atom_put_in_its_element_eV": 4.43, "the_same_with_no_atom_moved_eV": 5.04, "element_as": "O₂ molecules", "change_of_net_moment_muB": 0.0}, "structure": {"cell": {"a": 6.108, "b": 15.115, "c": 8.218, "beta": 105.13}, "sites": [["Al", "4e", 0.1149, 0.1381, 0.3768], ["P", "4e", 0.1451, 0.0443, 0.718], ["P", "4e", 0.2013, 0.1627, 0.017], ["P", "4e", 0.4154, 0.6128, 0.2096], ["O", "4e", 0.0548, 0.0151, 0.3395], ["O", "4e", 0.0655, 0.1542, 0.142], ["O", "4e", 0.1497, 0.0764, 0.9024], ["O", "4e", 0.1652, 0.1216, 0.6111], ["O", "4e", 0.1746, 0.2416, 0.9076], ["O", "4e", 0.1945, 0.6581, 0.1447], ["O", "4e", 0.3743, 0.5121, 0.2536], ["O", "4e", 0.4226, 0.1148, 0.3972], ["O", "4e", 0.4656, 0.1523, 0.1084]], "relaxed_in": "r²SCAN", "starting_structure": "a measured one from the Crystallography Open Database"}, "ground_state": {"method": "r²SCAN", "program": "dft", "energy_above_hull_meV_per_atom": 0, "magnetic_order": "none"}, "notes_on_the_results": {"notes": ["Of the sites that DFT relaxed, the cheapest is O2.", "Relaxing moves the nearest atom, P, by 0.17 Å inwards.", "The crystal's gap in r²SCAN is 6.80 eV, and the vacancy leaves 2.0 electrons in it, about 1.3 eV above the valence band. Further filled levels lie up to about 0.1 eV above the valence band.", "A learned potential (PET-OMat) gave DFT its first guesses, and found no other low minimum by pushing the atoms around this vacancy. Also relaxed: O6, at the same energy (its largest move is P's 0.23 Å and its highest filled level lies about 1.2 eV above the valence band); O1, 0.02 eV higher (its largest move is P's 0.21 Å and its highest filled level lies about 1.3 eV above the valence band); O7, 0.03 eV higher (its largest move is O's 0.56 Å and its shortest new contact is P–P at 2.32 Å); O8, 0.03 eV higher; O4, 0.06 eV higher; O5, 0.08 eV higher; O3, 0.10 eV higher; O9, 0.14 eV higher."]}, "run_times": {"this_property": ["The learned potential PET-OMat, relaxations of a supercell with a vacancy (103 atoms, 9 defect positions): 9.1 min on 16 vCPUs (AMD EPYC).", "r²SCAN relaxation in a fixed cell, 13 runs (4 k-points): from 19 s (103 atoms, 6 steps) to 63 s (103 atoms, 13 steps) on 16 vCPUs (AMD EPYC), summing to 7.0 min.", "r²SCAN single point, 43 runs: from 13 s (52 atoms, 24 k-points) to 51 s (103 atoms, 4 k-points, spin-polarised) on 16 vCPUs, summing to 19 min.", "r²SCAN single point (52 atoms, 8 k-points): 17 s on 4 vCPUs (AMD EPYC).", "Together these used 9.5 vCPU-hours.", "Its runs, timed or not, include those on the perfect crystal, but not any shared ones behind its element's energy."]}}